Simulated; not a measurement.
{"formula": "Ba2HfTcO6", "space_group": "Fm-3m", "property": "refractive index and optical absorption", "method": {"name": "r²SCAN by independent particles, moved to HSE06's gap, without excitons, local fields, phonons or spin–orbit coupling", "program": "dft", "known_error": "We have no test on magnets, and in our tests on 54 other crystals with direct gaps over 1.2 eV, it missed the refractive index measured below the gap by 3% on average."}, "notes": ["In a magnet one shift for all transitions is crude, and those within an ion's own shell, which colour many such crystals, are missing. Its magnetic order, with its orbitals, has less symmetry than the given structure, and so adds to any difference between polarisations. Domains, or warmth, would average that part out.", "The onsets share the error of HSE06's gap. In our one test on a magnet of a 4d or 5d metal HSE06's gap was about 2 eV wider than the measured one, and in 44 magnetic insulators of 3d metals it missed by 0.7 eV on average.", "The remaining notes are on the crystal's structure and ground state.", "r²SCAN can choose the wrong magnetic order, or give one to a crystal that really has none."], "caution": "Some of these results are doubtful; see the notes after them.", "values": {"refractive_index_at_long_wavelengths": 2.21, "electronic_permittivity": 4.87, "refractive_index_at_589_nm": 2.29, "abbe_number": null, "onset_of_direct_absorption_at_1_per_μm_eV": 3.38, "onset_above_band_gap_eV": 1.09, "onset_of_direct_absorption_at_10_per_μm_eV": 3.45, "direct_absorption_at_589_nm_per_μm": 0, "efficiency_of_an_ideal_solar_cell_0.5_μm_thick_by_direct_absorption_percent": 1.9}, "structure": {"cell": {"a": 8.212}, "sites": [["Ba", "8c", 0.25, 0.25, 0.25], ["Hf", "4a", 0, 0, 0], ["Tc", "4b", 0.5, 0.5, 0.5], ["O", "24e", 0.2534, 0, 0]], "relaxed_in": "r²SCAN", "starting_structure": "a calculated one from the Alexandria database"}, "ground_state": {"method": "r²SCAN", "program": "dft", "energy_above_hull_meV_per_atom": 0, "magnetic_order": "antiferromagnetic"}, "notes_on_the_results": {"notes": ["Every transition is moved up by 1.23 eV, which makes the least direct gap 2.62 eV, as in HSE06. The band gap in HSE06 is 2.29 eV, and without phonons nothing is absorbed between the two.", "The transition across r²SCAN's least direct gap is weak: its Kane energy 2|p|²/m is 0.03 eV, as a mean over polarisations. That is summed over the 2 transitions within about 0.03 eV of the lowest. The first transition at that point whose mean Kane energy is 1 eV or more lies 0.84 eV higher.", "Direct absorption that is under 1 per μm, but can still matter in a thick piece, begins at the least direct gap of 2.62 eV.", "The polarisations' onsets lie close together: their spread, from where one reaches 1 per μm to where all do, is 0.04 eV.", "Up to 10 eV, the mean ε₂, smoothed by 0.1 eV, has peaks of 6.0 at 3.6 eV, 5.2 at 5.8 eV and 8.0 at 8.4 eV.", "The mean index rises by 0.0846 from 656 to 486 nm, for an Abbe number of 15.3, which doesn't count, since the crystal absorbs at or near those wavelengths.", "Sunlight (AM1.5G) offers 9.1 mA/cm² above the band gap of 2.29 eV, of which a film 500 nm thick on a mirror, with no reflection at its front, absorbs 1.1 by direct transitions. With only the radiative loss of a perfect absorber with that gap, a film's efficiency would be 1.9%. With so indirect a gap a real film also absorbs with a phonon's help, as silicon does, and could be far more efficient.", "The order of its spins splits polarisations that the given structure makes alike, so the spread of the onsets is unsure, and the birefringence may owe something to that order.", "The remaining notes are on the crystal's structure and ground state.", "Without a U, the gap in r²SCAN of a compound with moments on an open d shell can be several times too narrow."]}, "run_times": {"this_property": ["HSE06 single point with band energies (20 atoms, 32 k-points, bands at 1 k-point, spin-polarised): 37 s on 16 vCPUs (Intel Xeon).", "r²SCAN single point with independent-particle optics (20 atoms, 150 k-points, 75-point k-mesh for the optics, 197 bands, k·p interpolation between the k-points, spin-polarised): 81 s on 16 vCPUs (Intel Xeon).", "r²SCAN single point with independent-particle optics (20 atoms, 150 k-points, 1 k-point for the optics, 66 empty bands, spin-polarised): 20 s on 16 vCPUs (AMD EPYC).", "Together these used 37 vCPU-minutes."]}}